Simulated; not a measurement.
{"property": "XPS core-level shifts at a defect", "host": "rutile GeO₂", "formula": "GeO2", "space_group": "P4_2/mnm", "defect": "a vacancy of Ge", "symbol": "v_Ge(-4)", "charge": -4, "series": ["Core-level shifts of the host's atoms around native defects in rutile GeO₂"], "method": "Every value is calculated by DFT, and not measured, in the plane-wave PAW program VASP 6.6.1. The cell has 144 sites, on a lattice from r²SCAN in our DFT code, with one mean-value k-point, a cutoff of 410 eV, a finer grid for the density than usual and the PAW files Ge_d_GW and O. The start is the lowest state of this charge in an earlier search of many sites, shapes and spins, in r²SCAN and HSE06. Its relaxation is in the meta-GGA r²SCAN, as a closed shell. That state's bonds, charges and core levels are used to choose at most three atoms, within 5.5 Å of the defect. On that structure, r²SCAN, the screened hybrid HSE06 and the GGA PBEsol give each one's binding energy as the difference of two total energies (ΔSCF), without and with a whole core hole. Its electron leaves the cell, the valence electrons relax, and the atoms and the other core electrons are held. The hole has no spin, and there is no spin–orbit coupling. Such an energy holds a constant of the PAW file, so only its shift is given, from a reference in the same supercell. Our own code aligns each cell with the perfect one by its far atoms' core levels, and takes out the potential of a charged defect's images, as Kumagai and Oba's point charges (Phys. Rev. B 89, 195205) in the crystal's calculated static permittivity. Bader charges are from critic2, with the smooth valence density summed in the whole density's basins, so they can differ from all-electron ones. The warm-ups start from neutral atoms' density, which in a charged cell draws a harmless warning from VASP's mixer (BRMIX).", "definitions": "A positive shift is to a higher binding energy. It's that between two peaks of one sample, with one Fermi level, in the limit of few defects. A defect that moves the Fermi level also moves all the peaks together, which isn't counted. A charged defect's own potential is counted, with no screening by free carriers or by a nearby defect of the other sign. The initial-state part is from the Kohn–Sham core level in the ground state, and the screening part is the rest, which is negative where the electrons screen the hole better than at the reference. The final state is the one that an SCF with a closed shell reached, and there are no satellites, widths or intensities. Few atoms lie beside a dilute defect, so a shift doesn't show that its peak could be seen. A small v is a vacancy.", "lab_check": "This method missed its lab check, whose mark was a mean miss of 25%. On 36 shifts of a host's atom with one or two known bonds changed, r²SCAN's mean miss was 0.63 eV, or 56% of the measured shifts' mean size (59% in HSE06 and 52% in PBEsol). Of the 34 that were measured at 0.3 eV or more, it gave 33 the right sign and 1 almost no shift, but it gave the smaller shift of Si–H in silicon the wrong sign. All are lines of O, C, Si, Ge or As, so no metal's line was checked, and none was measured at a lone defect in a bulk crystal. They are of the same bond at a surface, at an interface or in a film, where its strain, screening and charge differ. Our shift was too large in 13 of the 14 where our defect was charged (mostly O–H), and too small in 15 of the 22 where it was neutral. On 6 shifts between two forms of a guest, mostly in heavily doped or implanted samples, r²SCAN's mean miss was 2.55 eV (89%), with every sign right. Most of that miss is from two shifts in SiO₂ between forms of opposite charge, which it made about 2.5 times too large.", "known_error": "In our tests in r²SCAN, a cell about twice as large moved 35 shifts at 16 charged defects by a mean 0.02 eV (1.5% of their mean size) and at most 0.08, and 12 shifts at 6 neutral ones by a mean 0.04 eV (6%) and at most 0.15, at a deep defect in silicon. A cutoff of 600 eV with harder PAW files for the light elements moved 20 shifts by a mean 0.01 eV (0.7%). Like atoms' core levels in the perfect cells differ by up to 0.04 eV, and mostly by under 0.01, so a shift of under 0.1 eV means little. Searching 61 defects again, with three times the random moves, found a lower state at 7 of their 183 stable charges (4%).", "lines": [{"line": "O 1s", "atom": "O4", "which": "the O whose bonds the defect changes most, or one of several such, which is on or near a site of its own, 2.0 Å from the nearest part of the defect", "neighbours_in_r²SCAN": "2 Ge at 1.75 to 1.76 Å", "Bader_charge_in_r²SCAN_e": -1.27, "against": "the line of O in the perfect crystal", "shift_eV": {"r²SCAN": -2.9, "HSE06": -2.95, "PBEsol": -2.79}, "agreement_between_methods": "The three methods agree on the sign. They span 0.16 eV, or 6% of their mean size.", "parts_in_r²SCAN_eV": {"initial_state": -3.11, "screening": 0.21}, "alignment_and_images_included_in_r²SCAN_eV": -1.2, "reference_sites_in_r²SCAN": [{"neighbours": "3 Ge at 1.88 to 1.91 Å", "Bader_charge_e": -1.29}]}, {"line": "Ge 2p", "atom": "Ge8", "which": "of the Ge at and around the defect, the one with the largest initial-state shift, which is on or near a site of its own, 2.7 Å from the nearest part of the defect", "neighbours_in_r²SCAN": "6 O at 1.76 to 2.00 Å", "Bader_charge_in_r²SCAN_e": 2.58, "against": "the line of Ge in the perfect crystal", "shift_eV": {"r²SCAN": -1.85, "HSE06": -1.86, "PBEsol": -1.78}, "agreement_between_methods": "The three methods agree on the sign. They span 0.08 eV, or 4% of their mean size.", "parts_in_r²SCAN_eV": {"initial_state": -1.86, "screening": 0.01}, "alignment_and_images_included_in_r²SCAN_eV": -1.17, "reference_sites_in_r²SCAN": [{"neighbours": "6 O at 1.88 to 1.91 Å", "Bader_charge_e": 2.58}]}], "structure_in_r²SCAN": {"shape": "A 6-fold site of Ge is empty.", "largest_force_eV_per_Å": 0.04, "triplet_above_the_closed_shell_at_this_structure_and_k_point_eV": 2.88, "nearest_and_most_shifted_atoms": {"columns": "atom, x, y and z (Å from the defect's middle), Bader charge (e), and initial-state shift (eV; Ge 2p and O 1s) from its own site in the perfect crystal, or for one of the defect's own atoms from its reference", "rows": ["O1 0.914 -0.914 1.506 -1.27 -3.11", "O2 -0.915 0.914 1.506 -1.27 -3.11", "O3 -0.914 0.914 -1.506 -1.27 -3.11", "O4 0.915 -0.914 -1.506 -1.27 -3.11", "O5 -1.406 -1.406 0.000 -1.20 -2.70", "O6 1.407 1.407 0.000 -1.20 -2.70", "Ge7 0.000 0.000 2.696 +2.58 -1.86", "Ge8 0.000 0.000 -2.697 +2.58 -1.86", "Ge9 2.153 -2.153 1.438 +2.57 -1.41", "Ge10 -2.153 2.153 1.438 +2.57 -1.41", "Ge11 -2.152 2.153 -1.439 +2.57 -1.41", "Ge12 2.153 -2.153 -1.439 +2.57 -1.41", "Ge13 -2.181 -2.181 1.393 +2.55 -1.36", "Ge14 2.182 2.182 1.393 +2.55 -1.36", "Ge15 -2.181 -2.181 -1.393 +2.55 -1.36", "Ge16 2.182 2.182 -1.393 +2.55 -1.36"]}, "primitive_cell_Å": ["0.0000 0.0000 2.8701", "4.4116 0.0000 0.0000", "0.0000 4.4116 0.0000"], "supercell_matrix": [[3, 0, 2], [-3, 2, 0], [-3, 0, 2]], "nearest_image_Å": 12.3}, "run_times": ["r²SCAN relaxation in VASP, with core levels and a triplet's single point (143 atoms): 923 s on 16 vCPUs (AMD EPYC).", "r²SCAN relaxation of the perfect cell in VASP, with core levels (144 atoms): 446 s on 16 vCPUs (AMD EPYC).", "r²SCAN single point in VASP, and its Bader charges in critic2, 2 runs (143 to 144 atoms): 288 to 471 s each on 16 vCPUs (AMD EPYC, Intel Xeon).", "r²SCAN single points without a core hole and with each, in VASP, from a semilocal warm-up, 3 runs (143 to 144 atoms): 334 to 1,219 s each on 16 vCPUs (AMD EPYC, Intel Xeon).", "HSE06 single point without a core hole, in VASP, from a semilocal warm-up, 2 runs (143 to 144 atoms): 1,291 to 1,490 s each on 16 vCPUs (AMD EPYC).", "HSE06 single point with a core hole, in VASP, from a semilocal warm-up, 4 runs (143 to 144 atoms): 765 to 1,066 s each on 16 vCPUs (AMD EPYC, Intel Xeon).", "PBEsol single points without a core hole and with each, in VASP, from a semilocal warm-up, 3 runs (143 to 144 atoms): 226 to 624 s each on 16 vCPUs (AMD EPYC).", "PBEsol single point without a core hole, in VASP, from a semilocal warm-up (144 atoms): 263 s on 16 vCPUs (AMD EPYC)."]}